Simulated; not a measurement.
{"material": "amorphous As₂₀Te₈₀", "nominal_atomic_percent": {"As": 20.0, "Te": 80.0}, "how_its_cells_were_made": "A learned potential (a NEP) cooled 6 melts of about 100 atoms (starting temperature 1200 K) at 0.7 K/ps, under 0.3 GPa, and another, PET-MAD, annealed them. VASP, in r²SCAN+rVV10 without spin, then relaxed each glass's atoms and volume at 0 K. The melts were cooled under a load, which was chosen to bring six trial glasses near their measured densities. So fast a quench leaves more disorder than a real glass has, and the composition may really crystallise or unmix.", "cell": "Number 3 of 6. One cell's values scatter about the glass's.", "atoms_in_the_cell": {"As": 20, "Te": 80}, "structure": {"method": "A learned potential's quench, last relaxed in r²SCAN+rVV10 by our DFT code.", "cubic_cell_side_angstrom": 15.11, "positions_angstrom": {"As": [[10.69, 11.77, 3.96], [12.83, 9.8, 12.59], [7.99, 3.9, 11.54], [6.19, 14.96, 8.64], [1.76, 3.73, 6.98], [8.85, 4.83, 7.79], [3.71, 14.59, 5.69], [13.55, 1.0, 8.18], [10.99, 8.57, 7.09], [4.88, 1.74, 5.73], [1.44, 5.72, 14.26], [0.8, 9.03, 5.52], [3.67, 2.43, 7.88], [8.25, 5.58, 5.53], [15.03, 3.26, 1.54], [8.55, 5.14, 14.99], [8.38, 9.86, 12.83], [6.76, 10.27, 9.36], [8.86, 10.04, 3.78], [0.0, 1.22, 5.17]], "Te": [[14.93, 6.59, 11.09], [8.6, 8.54, 9.98], [7.58, 14.67, 12.13], [10.26, 5.88, 13.15], [14.55, 11.64, 10.61], [12.26, 14.95, 10.13], [8.01, 11.42, 15.08], [4.59, 8.74, 8.84], [12.25, 8.06, 10.66], [14.48, 10.16, 2.23], [3.03, 8.02, 4.67], [6.18, 11.0, 11.82], [8.99, 3.3, 4.55], [4.55, 10.87, 2.69], [6.81, 0.72, 0.3], [1.86, 11.3, 6.36], [4.21, 2.16, 12.07], [12.39, 8.7, 4.9], [3.23, 14.42, 10.93], [9.27, 13.46, 2.52], [2.07, 1.17, 3.51], [8.58, 9.3, 6.29], [1.75, 2.61, 10.73], [11.25, 8.44, 14.4], [10.66, 4.26, 2.51], [10.42, 8.06, 3.02], [14.28, 14.89, 11.99], [1.4, 13.36, 2.94], [4.04, 0.08, 15.08], [2.89, 7.13, 0.76], [14.24, 3.44, 9.07], [1.83, 10.17, 11.39], [14.44, 0.91, 0.43], [8.26, 13.72, 9.62], [0.14, 8.54, 13.27], [2.24, 0.24, 7.87], [3.57, 11.91, 9.74], [5.34, 10.54, 0.09], [13.34, 12.64, 14.17], [0.95, 10.82, 0.12], [12.12, 3.71, 10.82], [2.16, 3.27, 14.96], [0.48, 7.75, 7.93], [4.5, 4.77, 1.52], [10.11, 2.23, 0.66], [7.24, 1.29, 6.75], [13.39, 2.33, 13.05], [6.31, 6.54, 2.86], [2.62, 3.99, 4.51], [13.18, 2.58, 3.9], [11.82, 0.21, 1.49], [6.03, 2.91, 10.08], [11.13, 5.99, 7.84], [11.09, 1.66, 7.58], [6.8, 6.35, 8.74], [4.91, 9.53, 6.06], [5.19, 13.56, 3.0], [13.69, 5.1, 4.96], [7.83, 7.53, 0.79], [10.25, 11.36, 11.65], [5.84, 2.09, 2.45], [11.11, 15.09, 5.4], [2.61, 5.85, 11.81], [4.18, 8.21, 12.04], [14.68, 12.56, 7.02], [14.23, 13.95, 4.28], [6.4, 4.62, 13.47], [13.09, 10.08, 8.77], [11.97, 10.94, 0.98], [2.64, 6.01, 7.99], [7.3, 13.14, 4.75], [5.7, 5.33, 6.27], [5.42, 12.93, 7.05], [3.6, 13.1, 13.42], [10.68, 13.35, 13.58], [0.51, 6.03, 3.1], [13.15, 4.63, 0.21], [9.32, 1.7, 12.26], [13.79, 7.27, 1.27], [10.14, 12.66, 6.47]]}}, "density": {"method": "The volume that VASP's r²SCAN+rVV10 gave after the learned potential's quench.", "known_error": "It was about 4% under the measured density in 32 chalcogenide glasses and films.", "g_per_cm3": 5.63}, "thermal_conductivity": {"method": "Calculated by the harmonic theory of Allen and Feldman, in r²SCAN+rVV10 without spin, by our plane-wave PAW DFT code. That relaxed the cell's atoms again at its volume, to 0.003 eV/Å, and found its force constants by perturbation theory, at 300 eV and Γ. They were interpolated to 4×4×4 wavevectors. The long-ranged forces of the Born charges are left out in this cell, where the filled and empty levels at that k-point, which may be a defect's, lie within 0.5 eV, and the levels there are smeared by 0.05 eV. A mode's diffusivity sums its couplings to the others by the heat flux, and we gave that sum's delta function a Gaussian's standard deviation of 0.26 meV, which is four spacings of the lower half of the modes. The modes have Bose–Einstein statistics, and the structure is frozen at every temperature. Anharmonicity, the long free paths of sound waves, any electrons' heat and a film's interfaces are left out.", "known_error": "It usually reads low, and it failed its check on changes. For about 35 chalcogenide glasses and films at room temperature, it gave a median of about 0.75 of the measured value, and 0.6 to 1.15 for eight in ten. Most bulk selenides read about 0.7, as did Ge₂Sb₂Te₅, the best-measured film, while one laboratory's films and two Te-rich glasses mostly read high. It followed the changes among bulk Ge–Ga–Se glasses, but among like tellurides it did worse than assuming none. Other temperatures are unchecked, and many such glasses soften or crystallise below 600 K.", "cautions": ["Some of these results are doubtful; see the notes after them."], "at_300_k_w_per_m_k": 0.135, "along_x_y_and_z_at_300_k_w_per_m_k": [0.123, 0.128, 0.152], "by_temperature_w_per_m_k": {"100 K": 0.128, "150 K": 0.132, "200 K": 0.133, "250 K": 0.134, "300 K": 0.135, "400 K": 0.135, "500 K": 0.135, "600 K": 0.135}, "notes_on_the_results": {"cautions": ["In this cell, some interpolated modes away from Γ are imaginary, and are left out."]}}, "run_times": ["r²SCAN+rVV10 relaxation, perturbation theory and Allen–Feldman sums in our DFT code (100 atoms): 3,221 s on 16 vCPUs (AMD EPYC)."]}